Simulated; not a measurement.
{"formula": "CrFe3Rh12", "space_group": "P4/mmm", "property": "plasma frequency and Fermi velocity", "method": {"name": "r²SCAN", "program": "The DFT code and BoltzTraP2 26.3.1", "known_error": "In our tests on 28 metals, its plasma frequencies missed the measured ones by 13% in the median and were mostly too high, most of all in the magnets Fe and FeSn, at 1.7 and 2.6 times the measured."}, "notes": ["BoltzTraP2 interpolated the bands from 4075 irreducible k-points. The sums over the Fermi surface are at 300 K, without spin–orbit coupling. The plasma frequency is Drude's, unscreened. All electrons are taken to have one mean free path λ, which isn't calculated. Correlations that make electrons heavier are left out.", "These are the figures of the magnetic order that is given, and can change much with that order.", "The remaining notes are on the crystal's structure and ground state.", "r²SCAN puts the magnetic metals Cr, Fe and Co too low in energy beside many of their compounds, so one that has been made can seem unstable, most of all where that element is among its competing phases.", "r²SCAN can give a metal moments that are too large, or that the real one lacks, and can choose the wrong order."], "structure": {"cell": {"a": 3.778, "c": 15.137}, "sites": [["Cr", "1a", 0, 0, 0], ["Fe", "1b", 0, 0, 0.5], ["Fe", "2g", 0, 0, 0.252], ["Rh", "1c", 0.5, 0.5, 0], ["Rh", "1d", 0.5, 0.5, 0.5], ["Rh", "2h", 0.5, 0.5, 0.2494], ["Rh", "4i", 0, 0.5, 0.1242], ["Rh", "4i", 0, 0.5, 0.3749]], "relaxed_in": "r²SCAN", "starting_structure": "a calculated one from the Alexandria database"}, "values": {"plasma_frequency_eV": 4.91, "rms_fermi_velocity_1e5_m_per_s": 3.96, "resistivity_times_mean_free_path_1e-16_ohm_m2": 8.95, "lowest_plasma_frequency_eV": 4.35, "highest_plasma_frequency_eV": 5.17, "resistivity_times_mean_free_path_along_best_axis_1e-16_ohm_m2": 8.2, "resistivity_times_mean_free_path_along_worst_axis_1e-16_ohm_m2": 10.9, "spin_polarisation_of_current_percent": 4}, "ground_state": {"method": "r²SCAN", "program": "dft", "energy_above_hull_meV_per_atom": 12, "magnetic_order": "ferrimagnetic"}, "notes_on_the_results": {"notes": ["The plasma frequency is 5.17 eV in the ab plane and 4.35 along c, with a root mean square of 4.91.", "The resistivity times λ is 8.20 × 10⁻¹⁶ Ω m² in the ab plane and 10.9 along c, with a harmonic mean of 8.95.", "The mean plasma frequency is 3.54 eV for the majority spin and 3.40 eV for the minority spin, which add in squares. In these sums the two spins have 0.32 and 0.47 states per eV and atom, with root-mean-square velocities of 4.48 and 3.56 × 10⁵ m/s. With one relaxation time, the current's spin polarisation is 4%, in favour of the majority spin."]}, "run_times": {"this_property": ["r²SCAN single point with band energies, 38 runs (16 atoms, 972 k-points, spin-polarised): from 37 s (bands at 160 k-points) to 3.5 min (bands at 255 k-points) on 16 vCPUs, summing to 59 min.", "BoltzTraP2, band interpolation and Boltzmann transport, 5 runs (16 atoms, 39 bands): from 4 s (45 irreducible k-points) to 35 s (1,586 irreducible k-points) on 4 vCPUs (AMD EPYC), summing to 71 s.", "BoltzTraP2, band interpolation and Boltzmann transport (16 atoms, 39 bands, 4,075 irreducible k-points): 1.7 min on 32 vCPUs (AMD EPYC).", "Together these used 17 vCPU-hours."]}}